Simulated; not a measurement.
{"formula": "Ba2ZnWO6", "space_group": "Fm-3m", "property": "band gap under pressure", "method": {"name": "r²SCAN, from cells of slightly less and more volume with the shape and atoms relaxed, at 0 K", "program": "dft", "known_error": "In our tests of r²SCAN on nine mostly stiff crystals without moments, the gap's dE/d ln V was on average 1.0 eV from the measured one and its dE/dP 7 meV per GPa, though a soft crystal's error per GPa can be many times that."}, "notes": ["The slopes leave out spin–orbit coupling, which can change them.", "The remaining notes are on the crystal's structure and ground state.", "In a wide-gap oxide of Ti, V, Nb, Ta, Mo or W, the gap in r²SCAN is typically 0 to 15% below the measured edge of absorption, by our tests."], "structure": {"cell": {"a": 8.126}, "sites": [["Ba", "8c", 0.25, 0.25, 0.25], ["Zn", "4a", 0, 0, 0], ["W", "4b", 0.5, 0.5, 0.5], ["O", "24e", 0.2627, 0, 0]], "relaxed_in": "r²SCAN", "starting_structure": "a calculated one from the Materials Project"}, "values": {"gap_slope_with_pressure_meV_per_GPa": -10.3, "gap_slope_with_log_volume_eV": 1.47, "least_direct_gap_slope_with_log_volume_eV": -1.91, "hydrostatic_bulk_modulus_GPa": 142}, "ground_state": {"method": "r²SCAN", "program": "dft", "energy_above_hull_meV_per_atom": 0, "band_gap_eV": 3.43, "band_gap_with_spin_orbit_eV": 3.35, "magnetic_order": "none"}, "notes_on_the_results": {"notes": ["With 2% less and more volume (steps of 0.02 in ln V), and the shape and atoms relaxed, the pressure changes by +2.99 and −2.71 GPa, which is a bulk modulus of 142 GPa.", "The r²SCAN gap changes by −33 meV when squeezed and by +26 meV when stretched, so dE/d ln V is 1.47 eV and dE/dP is −10.3 meV per GPa.", "The least direct gap changes by +39 meV when squeezed and by −37 meV when stretched, so its dE/d ln V is −1.91 eV and its dE/dP is 13.4 meV per GPa."]}, "run_times": {"this_property": ["r²SCAN relaxation in a fixed cell, 3 runs (10 atoms, 7×7×7 k-mesh): from 9 s (1 step) to 25 s (3 steps) on 4 vCPUs (AMD EPYC), summing to 57 s.", "r²SCAN single point with band energies, 3 runs (10 atoms, 4×4×4 k-mesh): from 6 s (bands at 25 k-points) to 8 s (bands at 24 k-points) on 4 vCPUs (AMD EPYC), summing to 20 s.", "Together these used 5.1 vCPU-minutes."]}}